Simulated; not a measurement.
{"material": "Pm-3m SrTl(111) on Pm-3m CuAu₃(111)", "family": "joints between two conductors", "design": {"substrate": "CuAu3", "film": "SrTl", "fit": 1}, "method": "One abrupt interface between two stoichiometric slabs in vacuum, at 0 K, with the film strained to the substrate. Indices are on the axes of each space group's standard setting. Each crystal was relaxed beforehand in r²SCAN+rVV10 in VASP. The learned potential PET-MAD ranked its faces and endings, and with D3 chose the arrangement, and but for magnetic metals and some other magnets set the film's thinning and inner displacements and each slab's far face, which DFT holds as they are. r²SCAN+rVV10 in our DFT code (PAW, 480 eV, dipole correction) relaxed up to 6 Å on each side of the interface, and the same atoms of each slab alone, for up to three pairs of endings. The values are those of the pair with the highest work of separation less the cost of its two cuts, which is the potential's less what the bare slabs gain in DFT.", "check_against_measurements": {"summary": "The works were compared with published values for 30 pairs. The 6 pairs of solid elements, whose values rest on estimated surface energies, were 0.27 J/m² off (root mean square), but the 24 of a metal on a carbide, nitride or boride, mostly measured as liquid drops and then raised by 28% (the median by which the solid metals' calculated surface energies exceed their liquids' measured surface tensions), were 1.3 J/m² too high on average, and their differences hardly beat predicting none (1.15 against 1.26 J/m²). The work functions of 41 faces, nearly all of elements, were 0.31 eV off, and 0.11 eV too low on average. Works between other compounds, and the distance, are unchecked. About a fifth of the library was added after this comparison: most of its magnets, ordered alloys and semimetals, every crystal of over 24 atoms, and those with Pr, Nd or a noble gas.", "properties": {"work of separation": {"bar": "missed, with an error in a change of 1.18 J/m², against a bar of 0.45 and 1.44 for predicting no change", "least_change_taken_as_resolved": "1.45 J/m²"}, "contact potential": {"bar": "missed, with an error in a change of 0.41 eV, against a bar of 0.30 and 0.82 for predicting no change", "least_change_taken_as_resolved": "0.45 eV"}}}, "warnings": ["Nothing tests how far the two crystals would react in time, or whether this interface could be grown. Other faces, endings or oxygen contents can give very different values."], "substrate": {"formula": "CuAu3", "space_group": "Pm-3m", "lattice_lengths_A": [3.999, 3.999, 3.999], "face": "(111)", "cells_in_the_ending": 1, "outer_planes_before_relaxing": "CuAu₃, CuAu₃ at 2.3 Å", "on_the_relaxed_bare_face": "each element's outermost atom lies at a depth of 0.0 Å for Au and 0.2 Å for Cu", "bare_work_function_eV": 5.17}, "film": {"formula": "SrTl", "space_group": "Pm-3m", "lattice_lengths_A": [4.033, 4.033, 4.033], "face": "(111)", "cells_in_the_ending": 1, "outer_planes_before_relaxing": "Tl, Sr at 1.2 Å, Tl at 2.3 Å", "on_the_relaxed_bare_face": "each element's outermost atom lies at a depth of 0.0 Å for Tl and 0.8 Å for Sr", "note": "The lattice lengths are the unstrained crystal's, and the bare levels the strained film's.", "bare_work_function_eV": 3.58}, "fit": "1 cell of SrTl(111) on 1 of CuAu₃(111), with [01-1] along [10-1], in 27.7 Å² and 30 atoms; the film is strained by −0.9% and −0.9% in the plane and +0.6% along its normal", "values": {"work_of_separation_J_per_m2": 1.98, "shortest_distance_across_A": 2.63, "contact_potential_eV": -1.59}, "standard_errors": {}, "definitions": {"work_of_separation_J_per_m2": "The energy to part the interface into two relaxed slabs, with the film still strained.", "shortest_distance_across_A": "The shortest distance between an atom of the substrate and one of the film.", "contact_potential_eV": "The film's work function less the substrate's, on the bare faces that join."}, "search": ["the learned potential PET-MAD, with D3's dispersion, relaxed 32 placings of 2 pairs of endings, and has a work of separation of 1.95 J/m² for this one", "CuAu₃ ends, before relaxing and in one cell of its face, in CuAu₃, CuAu₃ at 2.3 Å", "SrTl ends, before relaxing and in one cell of its face, in Tl, Sr at 1.2 Å, Tl at 2.3 Å"], "other_endings": ["in the same DFT with SrTl ending in Sr, Tl at 1.2 Å, Sr at 2.3 Å, which ranks 0.21 J/m² behind: contact potential −2.70 eV and work of separation 1.77 J/m², with a bare work function of 2.47 eV for SrTl and Sr–Cu nearest across (its joined cell's furthest atom, of Cu, moved 0.48 Å)"], "bonding": "shortest distance across 2.63 Å (Tl–Cu, the film's atom first); contacts within 1.17 times their covalent radii and 0.7 Å of both atoms' shortest: Tl–Cu 3.6 per nm² at 2.63 Å, Tl–Au 7.2 per nm² at 2.87–2.94 Å, Sr–Au 10.8 per nm² at 3.12–3.73 Å", "structure": {"cell_A": [[5.655, 0.0, 0.0], [-2.828, 4.897, 0.0], [0.0, 0.0, 35.84]], "symbols": "Cu Au Au Au Cu Au Au Au Cu Au Au Au Cu Au Au Au Cu Au Au Au Sr Tl Sr Tl Sr Tl Sr Tl Sr Tl", "substrate_atoms": 20, "positions_from_the_learned_potential_A": [[0.0, 3.27, 7.26], [4.26, 0.8, 7.08], [2.83, 3.29, 7.08], [1.4, 0.81, 7.08], [5.65, 0.0, 9.43], [1.42, 2.45, 9.46], [2.83, 0.01, 9.46], [4.23, 2.45, 9.46], [2.83, 1.63, 11.76], [-1.41, 4.08, 11.76], [-0.0, 1.63, 11.76], [1.41, 4.08, 11.76], [-0.0, 3.27, 14.08], [4.22, 0.81, 14.04], [2.83, 3.25, 14.08], [1.41, 0.87, 14.08], [-2.75, 4.86, 16.2], [1.46, 2.52, 16.66], [2.75, 0.0, 16.42], [-1.36, 2.42, 16.4], [4.64, 0.41, 28.76], [1.81, 2.05, 27.64], [-1.01, 3.67, 26.43], [4.65, 0.41, 25.3], [1.82, 2.04, 24.1], [-1.01, 3.68, 22.84], [4.65, 0.41, 21.84], [1.85, 2.04, 20.52], [-1.02, 3.69, 19.24], [4.65, 0.42, 18.57]], "relaxed_positions_A": [[0.0, 3.27, 7.26], [4.26, 0.8, 7.08], [2.83, 3.29, 7.08], [1.4, 0.81, 7.08], [5.65, 0.0, 9.43], [1.42, 2.45, 9.46], [2.83, 0.01, 9.46], [4.23, 2.45, 9.46], [2.83, 1.63, 11.76], [-1.41, 4.08, 11.76], [0.0, 1.63, 11.76], [1.41, 4.08, 11.76], [-0.0, 3.27, 14.08], [4.21, 0.81, 14.03], [2.82, 3.25, 14.07], [1.4, 0.86, 14.07], [-2.75, 4.86, 16.19], [1.44, 2.53, 16.68], [2.74, 0.01, 16.4], [-1.37, 2.42, 16.39], [4.63, 0.43, 28.78], [1.8, 2.06, 27.66], [-1.02, 3.69, 26.45], [4.63, 0.43, 25.32], [1.81, 2.06, 24.12], [-1.02, 3.69, 22.83], [4.64, 0.43, 21.84], [1.83, 2.05, 20.56], [-1.03, 3.71, 19.21], [4.63, 0.44, 18.53]], "largest_force_eV_per_A": 0.02}, "run_times": ["structure search with the learned potential PET-MAD and D3 (30 atoms): 118 s on 16 vCPUs (AMD EPYC).", "r²SCAN+rVV10 relaxation of a slab in our DFT code, 5 runs (10 to 30 atoms): 19 to 68 s each on 16 vCPUs (AMD EPYC, Intel Xeon).", "r²SCAN+rVV10 single point of a slab in our DFT code, 5 runs (10 to 30 atoms): 23 to 153 s each on 16 vCPUs (AMD EPYC, Intel Xeon)."]}